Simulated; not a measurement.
{"formula": "La3ONS2", "space_group": "C2/m", "property": "point defect", "of": {"defect": "P on S's site", "site": ["S", "4i", 0.369, 0, 0.5235]}, "method": {"name": "HSE06 supercell at one k-point, with the atoms held where r²SCAN left them after a search in PBEsol, and corrected for its size", "program": "VASP 6.6.1, with our DFT code for the band gap and the permittivities, and pydefect 0.10.1 for the correction"}, "notes": ["VASP then ran HSE06 on six of the defect's structures and on the perfect cell, with the atoms held. Those are the states that were stable in r²SCAN or might become so, and the hybrid hasn't tested any other charge. The valence-band top is the perfect cell's highest level, moved by r²SCAN's step from its k-point to the true top, and the gap of 2.9 eV is HSE06's by our DFT code.", "Each charge's spin was chosen at a k-point that splits degenerate levels, and in PBEsol unless another came close there, so a higher one may be the true one. Only the nearest neighbours are listed, so longer bonds may be left out.", "The remaining notes are on the crystal's structure and ground state.", "The gap in r²SCAN is typically 20 to 30% too narrow, by our tests."], "caution": "Some of these results are doubtful; see the notes after them.", "structure": {"cell": {"a": 15.88, "b": 4.091, "c": 10.07, "beta": 97.78}, "sites": [["La", "4i", 0.0447, 0, 0.2696], ["La", "4i", 0.2014, 0, 0.6706], ["La", "4i", 0.3854, 0, 0.0481], ["O", "4i", 0.4663, 0, 0.8565], ["N", "4i", 0.1013, 0, 0.8105], ["S", "4i", 0.2108, 0, 0.1552], ["S", "4i", 0.369, 0, 0.5235]], "relaxed_in": "r²SCAN", "starting_structure": "a calculated one, made by putting other elements into a structure from the Materials Project or the Crystallography Open Database and relaxing it with the learned potential PET-OMat"}, "values": {"host_band_gap_eV": 2.93, "stable_charges": [3, 2, 1, -1], "transition_levels": [{"charges": "+3/+2", "above_valence_band_eV": 0.06, "below_conduction_band_eV": 2.87}, {"charges": "+2/+1", "above_valence_band_eV": 0.47, "below_conduction_band_eV": 2.46}, {"charges": "+1/-1", "above_valence_band_eV": 1.29, "below_conduction_band_eV": 1.64}]}, "ground_state": {"method": "r²SCAN", "program": "our DFT code", "energy_above_hull_meV_per_atom": 4, "magnetic_order": "none"}, "notes_on_the_results": {"notes": ["Charges from +3 to −1 were calculated, in a supercell of 56 atoms whose images lie 10.0 Å apart. There, at one mean-value k-point, away from Γ, VASP relaxed 18 defect structures with PBEsol, and then, with r²SCAN, the best at each charge that the defect held. A relaxation stops, often at its first step in the second functional, once it is predicted to gain under 4 meV more in the first or 8 meV in the second, and that gain is counted. One that runs out of steps may have up to 50 meV left. The size correction (after Kumagai and Oba) uses a static permittivity of 15.0 to 19.7 by axis. Of two sites it is on the one that is lowest at a charge of −1, by 0.06 eV in PBEsol. Its other charges were started only there, and on another site its levels may differ.", "As the Fermi level rises through the gap, the defect's charge goes from +3 to +2, then +1, then −1. (+3/+2) lies 0.06 eV above the valence-band top and 2.87 eV below the conduction-band bottom. (+2/+1) lies 0.47 eV above the valence-band top and 2.46 eV below the conduction-band bottom. (+1/−1) lies 1.29 eV above the valence-band top and 1.64 eV below the conduction-band bottom. It takes more than one electron at once (negative U), and there the charge 0 lies 0.12 eV higher.", "Counting from the valence-band top, the study from r²SCAN's energies, in the same gap, has (+3/+2) at 0.16 eV; (+2/+1) at 0.59 eV; (+1/−1) at 1.24 eV.", "At a charge of −1, it has 5 La at 2.92 to 3.28 Å and 1 O at 3.54 Å, where S had 5 La at 2.94 to 3.22 Å and 1 O at 3.50 Å. At a charge of +1, it has 1 S at 2.23 Å and 2 La at 3.22 Å, where S had 5 La at 2.94 to 3.22 Å and 1 O at 3.50 Å (of which 3 La are now 3.24 to 4.57 Å away and 1 O is now 3.72 Å away), and lies 1.3 Å off the site, and one S atom has moved 0.9 Å towards the defect's site. At a charge of +2, with one unpaired electron and 41% of the atoms' spin on one P, it has 1 S at 2.14 Å and 1 La at 3.28 Å, where S had 5 La at 2.94 to 3.22 Å and 1 O at 3.50 Å (of which 4 La are now 3.22 to 4.54 Å away and 1 O is now 3.73 Å away), and lies 1.2 Å off the site, and one S atom has moved 1.1 Å towards the defect's site. At a charge of +3, with two unpaired electrons and 72% of the atoms' spin on one P and two N, it has 1 S at 2.08 Å, where S had 5 La at 2.94 to 3.22 Å and 1 O at 3.50 Å (of which 5 La are now 3.21 to 4.64 Å away and 1 O is now 3.93 Å away), and lies 1.3 Å off the site, and one S atom has moved 1.2 Å towards the defect's site.", "Much of the conduction-band bottom lies on La, whose 4f levels r²SCAN misplaces, so the defect's levels are less sure than usual. That near the valence-band top, and at so high a charge, (+3/+2) may not lie in the gap at all, given the error of the correction for the cell's size.", "In r²SCAN another spin lay about as low at a charge of +3. The hybrid wasn't run with that spin, so such a charge may be more stable than it seems here.", "In the study in r²SCAN, the last hole at a charge of +3 is bound hardly more deeply, if at all, than one that traps itself in the perfect crystal, which gains 0.29 eV with its self-interaction avoided. So it may belong or pass to the host, and that charge may not be stable. HSE06 often makes so wide a gap too narrow, by a few tenths of an eV or, in the widest, by over 2 eV, so levels may lie further from one edge or both than is given, and one just inside the true gap may be missed."], "on_the_method": {"known_error": "Only two deep acceptors' levels were checked, which were 0.06 and 0.13 eV deeper than measured."}}, "run_times": {"this_property": ["Our DFT code, r²SCAN single point (14 atoms, 36 k-points): 15 s on 4 vCPUs (Intel Xeon).", "Our DFT code, HSE06 single point with band energies (14 atoms, 36 k-points, bands at 3 k-points): 3.4 min on 16 vCPUs (Intel Xeon).", "Our DFT code, r²SCAN single point with band energies (14 atoms, 60 k-points, bands at 4 k-points): 25 s on 4 vCPUs (Intel Xeon).", "Our DFT code, r²SCAN DFPT Γ-point phonons, permittivity and Born charges with their ground state (14 atoms, 60 k-points, further k-points of its own for the field's response): 52 s on 16 vCPUs (AMD EPYC).", "pydefect, finite-size charge corrections, 31 runs: 2 to 4 s each on 4 vCPUs, summing to 72 s.", "Its runs, timed or not, include those on the perfect crystal, and the semilocal search for the defect's structures."]}}